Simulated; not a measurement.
{"formula": "Ba2CdUO6", "space_group": "Fm-3m", "property": "electronic permittivity and Born charges", "method": {"name": "HSE06 perturbation theory, with the ions held, on the structure from r²SCAN", "program": "dft", "known_error": "In our tests of HSE06 on 19 crystals without moments, the electronic permittivity was typically 2% from the measured one, and at worst 35% too low, but no tested crystal had Pa or a heavier actinide."}, "notes": ["The indices and the reflectance, at normal incidence, hold well below the gap and above the vibrations, and the polarisability is by Clausius and Mossotti's relation.", "Tensors have x along a and y in the plane of a and b, and a Born tensor is that of the atom at its site's listed position, with a row for each direction of the field.", "The values leave out spin–orbit coupling.", "The remaining notes are on the crystal's structure and ground state.", "A real form can lie above another if it is made at high pressure or temperature. DFT can also misrank two forms, as r²SCAN puts rutile above anatase, and hcp Co above bcc.", "Where empty 5f levels set the gap, that in r²SCAN can be far narrower than a hybrid functional's, and we haven't tested it against measurement.", "With spin–orbit coupling a gap in r²SCAN is usually too narrow, so it needn't be nearer the real one than the gap without."], "caution": "Some of these results are doubtful; see the notes after them.", "values": {"electronic_permittivity": 4.05, "refractive_index": 2.01, "principal_refractive_indices": [2.012, 2.012, 2.012], "birefringence": 0.0, "reflectance_below_the_gap": 0.113, "electronic_polarisability_Å3_per_formula_unit": 19.5, "electronic_permittivity_tensor": [[4.05, 0, 0], [0, 4.05, 0], [0, 0, 4.05]], "born_charges_e": [{"site": "Ba", "mean": 2.74}, {"site": "Cd", "mean": 2.96}, {"site": "U", "mean": 5.53}, {"site": "O", "mean": -2.33, "tensor": [[-3.85, 0, 0], [0, -1.57, 0], [0, 0, -1.57]]}]}, "structure": {"cell": {"a": 8.651}, "sites": [["Ba", "8c", 0.25, 0.25, 0.25], ["Cd", "4a", 0, 0, 0], ["U", "4b", 0.5, 0.5, 0.5], ["O", "24e", 0.2606, 0, 0]], "relaxed_in": "r²SCAN", "starting_structure": "a calculated one from the Materials Project"}, "ground_state": {"method": "r²SCAN", "program": "dft", "energy_above_hull_meV_per_atom": 20, "magnetic_order": "none"}, "notes_on_the_results": {"notes": ["The structure's stability wasn't tested in HSE06. In r²SCAN a vibration at Γ is imaginary, at 134i cm⁻¹.", "The remaining notes are on the crystal's structure and ground state.", "The crystal lies 20 meV per atom above another structure of this formula, one from OQMD in space group C2/m."]}, "run_times": {"this_property": ["HSE06 single point (10 atoms, 3×3×3 k-mesh): 14 s on 16 vCPUs (Intel Xeon).", "HSE06 DFPT permittivity and Born charges with their ground state (10 atoms, 3×3×3 k-mesh): 33 s on 16 vCPUs (Intel Xeon).", "Together these used 13 vCPU-minutes."]}}